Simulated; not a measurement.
{"formula": "LiLa2AgO2S2", "space_group": "P-4m2", "property": "band gap", "method": {"name": "HSE06, without phonons or spin–orbit coupling, but for the values that name the coupling", "program": "dft", "known_error": "In our tests on 80 compounds of Cu or Ag, HSE06 missed the measured gap by 0.35 eV on average, and was usually too narrow."}, "structure": {"cell": {"a": 4.048, "c": 8.917}, "sites": [["Li", "1a", 0, 0, 0], ["Ag", "1b", 0.5, 0.5, 0], ["La", "2g", 0, 0.5, 0.3612], ["O", "1c", 0.5, 0.5, 0.5], ["O", "1d", 0, 0, 0.5], ["S", "2g", 0, 0.5, 0.8228]], "relaxed_in": "r²SCAN", "starting_structure": "a calculated one from the Open Quantum Materials Database"}, "values": {"band_gap_eV": 3.33, "gap_type": "direct", "valence_top_at": "Γ", "conduction_bottom_at": "Γ", "least_direct_gap_eV": 3.33, "band_gap_with_spin_orbit_eV": 3.32}, "ground_state": {"method": "r²SCAN", "program": "dft", "energy_above_hull_meV_per_atom": 1, "band_gap_eV": 2.74, "magnetic_order": "none"}, "notes_on_the_results": {"notes": ["The gap with spin–orbit coupling is HSE06's, less the 0.01 eV that the coupling takes from the gap in r²SCAN on this structure."]}, "run_times": {"this_property": ["HSE06 single point (8 atoms, 64 k-points): 10 s on 16 vCPUs (AMD EPYC).", "r²SCAN+SOC single point with band energies (8 atoms, 64 k-points, with a search for the band edges over many further k-points): 16 s on 16 vCPUs (AMD EPYC).", "Together these used 6.9 vCPU-minutes.", "Of these, the runs added for a study of the band edges with spin–orbit coupling (methods run: r²SCAN+SOC) used 4.3 vCPU-minutes.", "A calculation may also rest on runs that weren't added for it."]}}